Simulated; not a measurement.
{"molecule": "TaCl4(NEtMe)", "what": "How tetrachloro(ethylmethylamido)tantalum ionises, takes up an electron and breaks into ions, in the gas", "formula": "C3H8Cl4NTa", "ligands": {"NEtMe": "ethylmethylamido"}, "about": "Each species is calculated as one molecule in vacuum, in its lowest form found. Molecules are chosen to fill series, and some have never been made.", "series": ["The ions of MCl4(NEtMe), in the gas", "The ions of TaCl4X, in the gas", "The ions of TaClₙ(NEtMe), in the gas", "Ions by the loss of Cl from MCl4(NEtMe), in the gas", "Ions by the loss of Cl from TaCl4X, in the gas", "Ions by the loss of NEtMe from MCl4(NEtMe), in the gas", "Ions by the loss of X from TaCl4X, in the gas", "Ions by the loss of NEtMe from TaClₙ(NEtMe), in the gas"], "method": {"program": "PySCF 2.15.1, with density fitting. Our own code converges most of its orbitals, by direct minimisation, moves the atoms, and does some of its sums in a faster order.", "structures": "Relaxed in ωB97X-D3(BJ) and def2-TZVP (def2-SVP on C and H past 12 atoms), with core potentials beyond Kr, and with diffuse s and p functions for an anion. Differences of its forces gave the harmonic vibrations. Hirshfeld's charges and spins rest on spherical, spin-restricted Hartree–Fock atoms in their ground configurations, with fractional fillings.", "search": "A neutral's shapes, conformers and spins were searched with the learned potential OrbMol-v2, and then with DFT. Each ion was relaxed in its likely spins, first in def2-SVP, from the neutral's structure, from forms that the potential proposed and, with up to 8 atoms, from stretched and bent ones. It's the lowest form that any start reached, even if its bonds changed. Other isomers weren't searched for, and may lie lower.", "energies": "Differences of single points on those structures, with all electrons and scalar relativity (X2C), in x2c-TZVPPall with diffuse s, p and d functions (on H, x2c-TZVPall with a diffuse s). Each electronic state is the lowest found in ωB97X-D3(BJ), and the other methods start from it. Open shells are unrestricted, and so is a singlet where that was found to lower it. The main method is ωB97M-V, whose VV10 term is added after convergence, and B2GP-PLYP is a double hybrid. Each species has the spin that is lowest in ωB97M-V, unless all three other functionals put another lower. PBE0, and r²SCAN more so, tend to spread a hole or an extra electron too widely, which makes such ions too stable. An anion counts only if it holds its electron, in ωB97M-V and at its own structure, since the energy of one that doesn't depends on the basis.", "shared_terms": "Every method's value includes the same spin–orbit shift, from two-component X2C with Boettger's screening, in a split-valence basis, with 30% exact and 70% non-collinear Slater exchange, whose spin part is scaled where a transition metal's spin would otherwise change. In tests that scaling itself lowered a state by up to 0.14 eV (2% of an ionisation energy), and which states had it isn't recorded. The shift can also miss much of a degenerate level's lowering, which matters most in small radicals of heavy metals. Adiabatic values and thresholds are for 0 K, with the same unscaled zero-point energies. Vertical ones have none. An affinity is positive where the anion lies below the neutral.", "neutrals_whose_search_was_refined_in_PBE0-D3(BJ)_in_dft": ["TaCl4(NEtMe)", "TaCl3(NEtMe)", "TaCl4", "NEtMe"]}, "checks_against_measurements": ["On 24 measured vertical ionisation energies of transition metals' compounds (d⁰ and d¹⁰ halides and oxides, metallocenes and two carbonyls), ωB97M-V is off by a mean of 0.22 eV (2.3%), which passes the limit of 5% that was set beforehand, as do its trends. It had no case like this one, so this counts as unchecked.", "On 23 measured adiabatic ionisation energies of transition metals' compounds (small oxides, carbonyls, Cp compounds and three monofluorides), ωB97M-V is off by a mean of 0.22 eV (2.9%), which passes the limit of 5% that was set beforehand, as do its trends. It had no case like this one, so this counts as unchecked.", "On 36 measured adiabatic electron affinities of transition metals' compounds (mostly oxides and carbonyls, with only two halides), ωB97M-V is off by a mean of 0.20 eV (9.8%), which passes the limit of 12% that was set beforehand, as do its trends. It had no case like this one, so this counts as unchecked.", "On 14 measured vertical detachment energies (two thirds of them of metal halides' closed-shell anions), ωB97M-V is off by a mean of 0.13 eV (2.7%), but that is too few to judge. It gave no value for 1 more. Its mean signed error is -2.0%, and its largest is 0.22 eV. Its differences between related molecules are 17% off, and 5 of the 5 that are clearly not zero have the right sign. The other methods' mean errors are PBE0-D3(BJ) 11.1% on 14, r²SCAN-D4 15.0% on 14, B2GP-PLYP-D3(BJ) 5.4% on 14, CCSD(T) 1.2% on 14.", "On 16 measured thresholds of dissociative ionisation (of halomethanes, three hydrides and three carbonyls), ωB97M-V is off by a mean of 0.25 eV (2.1%), which passes the limit of 3% that was set beforehand, as do its trends. It had no case like this one, so this counts as unchecked.", "Vertical affinities and the other thresholds have no check of their own."], "check_of_the_search": "120 of these molecules, of up to 25 atoms, were drawn at random and calculated again from other starts, with twice the search. Of 63 main-group ones, 59 kept their ionisation energies and adiabatic affinity within 0.05 eV (about 0.5% of an ionisation energy), and in 1 a value changed by over 0.2 eV or only one search found the ion. Of 57 with a transition metal, 54 kept their ionisation energies and adiabatic affinity within 0.05 eV (about 0.5% of an ionisation energy), and in none a value changed by over 0.2 eV or only one search found the ion.", "check_in_a_second_code": "Psi4 1.11 repeated ωB97M-V's single points for 56 small molecules drawn at random, from its own first guess and with no search for the electronic state. Of 99 adiabatic ionisation energies and affinities, 88 agree within 0.02 eV (about 0.2% of an ionisation energy, or 1% of an affinity), and 9 differ by over 0.1 eV. In 8 of those Psi4's total energies are the higher, as they would be if it stopped in a higher state. The median difference is 0.3 meV. ", "doubts": ["Some of these results are doubtful; see the notes after them."], "ionisation": {"vertical_ionisation_energy": {"eV": {"ωB97M-V": 9.69, "PBE0-D3(BJ)": 9.43, "r²SCAN-D4": 9.24, "B2GP-PLYP-D3(BJ)": 9.71}, "agreement": "They agree on its sign, and span 0.47 eV (5% of ωB97M-V's).", "of_which_eV": {"spin–orbit": 0.0}}, "adiabatic_ionisation_energy": {"eV": {"ωB97M-V": 8.43, "PBE0-D3(BJ)": 8.25, "r²SCAN-D4": 8.14, "B2GP-PLYP-D3(BJ)": 8.45}, "agreement": "They agree on its sign, and span 0.31 eV (4% of ωB97M-V's).", "of_which_eV": {"zero-point": -0.04, "spin–orbit": 0.01}}, "the_ion's_relaxation_from_the_neutral's_structure_in_ωB97M-V_eV": -1.24, "the_orbital_that_is_emptied_in_ωB97M-V": {"percent_on": {"N 2p": 53, "Cl 3p": 20, "H 1s": 10, "C 2p": 8, "Ta 5d": 8}, "rms_radius_Å": 2.0, "without_that_electron_it_is_a": "doublet"}}, "attachment": {"vertical_electron_affinity": {"eV": {"ωB97M-V": 1.83, "PBE0-D3(BJ)": 1.64, "r²SCAN-D4": 1.48, "B2GP-PLYP-D3(BJ)": 1.55}, "agreement": "They agree on its sign, and span 0.35 eV (19% of ωB97M-V's).", "of_which_eV": {"spin–orbit": 0.1}}, "adiabatic_electron_affinity": {"eV": {"ωB97M-V": 2.12, "PBE0-D3(BJ)": 1.9, "r²SCAN-D4": 1.78, "B2GP-PLYP-D3(BJ)": 1.84}, "agreement": "They agree on its sign, and span 0.34 eV (16% of ωB97M-V's).", "of_which_eV": {"zero-point": 0.03, "spin–orbit": 0.05}}, "anion's_vertical_detachment_energy": {"eV": {"ωB97M-V": 2.51, "PBE0-D3(BJ)": 2.3, "r²SCAN-D4": 2.14, "B2GP-PLYP-D3(BJ)": 2.19}, "agreement": "They agree on its sign, and span 0.37 eV (15% of ωB97M-V's).", "of_which_eV": {"spin–orbit": 0.07}}, "the_ion's_relaxation_from_the_neutral's_structure_in_ωB97M-V_eV": -0.3, "the_extra_electron's_orbital_in_the_relaxed_anion_in_ωB97M-V": {"percent_on": {"Ta 5d": 74, "Cl 3p": 16, "beyond the free atoms' filled and partly filled shells": 7}, "rms_radius_Å": 1.7, "without_that_electron_it_is_a": "singlet"}}, "breaking": {"a_threshold_is": "The least energy that an electron has to bring, for two parts at rest in their lowest forms. An ion can appear later than that, since no barrier or rate of breaking is calculated, and attachment happens only at the molecule's resonances, which aren't calculated either. A negative threshold means that the step gives out energy. To break a bond into neutrals or an ion pair, an electron usually has to excite the molecule first, which can take several eV more than the energy given. Only the breaks that are listed were calculated, and another, such as one within a ligand or the loss of H2 or HX, may need less.", "breaks": [{"parts": [{"species": "TaCl3(NEtMe)", "name": "trichloro(ethylmethylamido)tantalum", "spins": {"TaCl3(NEtMe)": "doublet", "TaCl3(NEtMe)⁺": "singlet", "TaCl3(NEtMe)⁻": "singlet"}, "in_ωB97M-V_eV": {"adiabatic ionisation energy": 6.44, "adiabatic electron affinity": 1.13}}, {"species": "Cl", "name": "chlorine atom", "spins": {"Cl": "doublet", "Cl⁺": "triplet", "Cl⁻": "singlet"}, "in_ωB97M-V_eV": {"adiabatic ionisation energy": 12.99, "adiabatic electron affinity": 3.59}}], "thresholds": [{"bond dissociation energy at 0 K": "TaCl4(NEtMe) → TaCl3(NEtMe) + Cl", "eV": {"ωB97M-V": 3.71, "PBE0-D3(BJ)": 3.76, "r²SCAN-D4": 3.88, "B2GP-PLYP-D3(BJ)": 3.9}, "agreement": "They agree on its sign, and span 0.19 eV (5% of ωB97M-V's).", "of_which_eV": {"zero-point": -0.05, "spin–orbit": -0.06}}, {"dissociative ionisation": "e⁻ + TaCl4(NEtMe) → TaCl3(NEtMe)⁺ + Cl + 2 e⁻", "eV": {"ωB97M-V": 10.15, "PBE0-D3(BJ)": 10.09, "r²SCAN-D4": 10.12, "B2GP-PLYP-D3(BJ)": 10.1}, "agreement": "They agree on its sign, and span 0.06 eV (1% of ωB97M-V's).", "of_which_eV": {"zero-point": -0.03, "spin–orbit": -0.05}, "dissociation_energy_of_TaCl4(NEtMe)⁺_into_these_in_ωB97M-V_eV": 1.71}, {"dissociative ionisation": "e⁻ + TaCl4(NEtMe) → TaCl3(NEtMe) + Cl⁺ + 2 e⁻", "eV": {"ωB97M-V": 16.69, "PBE0-D3(BJ)": 16.74, "r²SCAN-D4": 16.91, "B2GP-PLYP-D3(BJ)": 16.78}, "agreement": "They agree on its sign, and span 0.22 eV (1% of ωB97M-V's).", "of_which_eV": {"zero-point": -0.05, "spin–orbit": -0.03}, "dissociation_energy_of_TaCl4(NEtMe)⁺_into_these_in_ωB97M-V_eV": 8.26}, {"dissociative attachment": "e⁻ + TaCl4(NEtMe) → TaCl3(NEtMe)⁻ + Cl", "eV": {"ωB97M-V": 2.58, "PBE0-D3(BJ)": 2.79, "r²SCAN-D4": 2.9, "B2GP-PLYP-D3(BJ)": 2.92}, "agreement": "They agree on its sign, and span 0.34 eV (13% of ωB97M-V's).", "of_which_eV": {"zero-point": -0.1, "spin–orbit": -0.12}, "dissociation_energy_of_TaCl4(NEtMe)⁻_into_these_in_ωB97M-V_eV": 4.69}, {"dissociative attachment": "e⁻ + TaCl4(NEtMe) → TaCl3(NEtMe) + Cl⁻", "eV": {"ωB97M-V": 0.12, "PBE0-D3(BJ)": 0.24, "r²SCAN-D4": 0.31, "B2GP-PLYP-D3(BJ)": 0.39}, "agreement": "They agree on its sign, and span 0.27 eV (225% of ωB97M-V's).", "of_which_eV": {"zero-point": -0.05, "spin–orbit": -0.02}, "dissociation_energy_of_TaCl4(NEtMe)⁻_into_these_in_ωB97M-V_eV": 2.24}, {"ion pair": "e⁻ + TaCl4(NEtMe) → TaCl3(NEtMe)⁺ + Cl⁻ + e⁻", "eV": {"ωB97M-V": 6.56, "PBE0-D3(BJ)": 6.57, "r²SCAN-D4": 6.55, "B2GP-PLYP-D3(BJ)": 6.59}, "agreement": "They agree on its sign, and span 0.04 eV (1% of ωB97M-V's).", "of_which_eV": {"zero-point": -0.03, "spin–orbit": -0.01}}]}, {"parts": [{"species": "TaCl4", "name": "tantalum tetrachloride", "spins": {"TaCl4": "doublet", "TaCl4⁺": "singlet", "TaCl4⁻": "triplet"}, "in_ωB97M-V_eV": {"adiabatic ionisation energy": 7.26, "adiabatic electron affinity": 1.92}}, {"species": "NEtMe", "name": "ethylmethylaminyl radical", "spins": {"NEtMe": "doublet", "NEtMe⁺": "singlet", "NEtMe⁻": "singlet"}, "in_ωB97M-V_eV": {"adiabatic ionisation energy, to NEtMe⁺ (rearranged)": 5.19, "adiabatic electron affinity": 0.57}, "notes": ["NEtMe⁺ has 1 stretched or broken C–H bond (1.97 Å) and 1 new N–H contact at a bonding distance (1.02 Å).", "In the search's def2-SVP, the lowest form with the neutral's bonds is a triplet 3.6 eV higher, which may not be a minimum."]}], "thresholds": [{"bond dissociation energy at 0 K": "TaCl4(NEtMe) → TaCl4 + NEtMe", "eV": {"ωB97M-V": 3.17, "PBE0-D3(BJ)": 3.18, "r²SCAN-D4": 3.15, "B2GP-PLYP-D3(BJ)": 3.5}, "agreement": "They agree on its sign, and span 0.35 eV (11% of ωB97M-V's).", "of_which_eV": {"zero-point": -0.15, "spin–orbit": 0.01}}, {"dissociative ionisation": "e⁻ + TaCl4(NEtMe) → TaCl4⁺ + NEtMe + 2 e⁻", "eV": {"ωB97M-V": 10.42, "PBE0-D3(BJ)": 10.31, "r²SCAN-D4": 10.17, "B2GP-PLYP-D3(BJ)": 10.52}, "agreement": "They agree on its sign, and span 0.35 eV (3% of ωB97M-V's).", "of_which_eV": {"zero-point": -0.12, "spin–orbit": 0.03}, "dissociation_energy_of_TaCl4(NEtMe)⁺_into_these_in_ωB97M-V_eV": 1.99}, {"dissociative ionisation": "e⁻ + TaCl4(NEtMe) → TaCl4 + NEtMe⁺ (rearranged) + 2 e⁻", "eV": {"ωB97M-V": 8.36, "PBE0-D3(BJ)": 8.46, "r²SCAN-D4": 8.52, "B2GP-PLYP-D3(BJ)": 8.67}, "agreement": "They agree on its sign, and span 0.31 eV (4% of ωB97M-V's).", "of_which_eV": {"zero-point": -0.02, "spin–orbit": 0.01}, "dissociation_energy_of_TaCl4(NEtMe)⁺_into_these_in_ωB97M-V_eV": -0.08}, {"dissociative attachment": "e⁻ + TaCl4(NEtMe) → TaCl4⁻ + NEtMe", "eV": {"ωB97M-V": 1.24, "PBE0-D3(BJ)": 1.39, "r²SCAN-D4": 1.45, "B2GP-PLYP-D3(BJ)": 1.76}, "agreement": "They agree on its sign, and span 0.52 eV (42% of ωB97M-V's).", "of_which_eV": {"zero-point": -0.18, "spin–orbit": -0.01}, "dissociation_energy_of_TaCl4(NEtMe)⁻_into_these_in_ωB97M-V_eV": 3.36}, {"dissociative attachment": "e⁻ + TaCl4(NEtMe) → TaCl4 + NEtMe⁻", "eV": {"ωB97M-V": 2.6, "PBE0-D3(BJ)": 2.69, "r²SCAN-D4": 2.65, "B2GP-PLYP-D3(BJ)": 2.93}, "agreement": "They agree on its sign, and span 0.33 eV (13% of ωB97M-V's).", "of_which_eV": {"zero-point": -0.23, "spin–orbit": 0.01}, "dissociation_energy_of_TaCl4(NEtMe)⁻_into_these_in_ωB97M-V_eV": 4.72}, {"ion pair": "e⁻ + TaCl4(NEtMe) → TaCl4⁻ + NEtMe⁺ (rearranged) + e⁻", "eV": {"ωB97M-V": 6.43, "PBE0-D3(BJ)": 6.67, "r²SCAN-D4": 6.82, "B2GP-PLYP-D3(BJ)": 6.93}, "agreement": "They agree on its sign, and span 0.50 eV (8% of ωB97M-V's).", "of_which_eV": {"zero-point": -0.05, "spin–orbit": -0.01}}]}], "notes": ["In ωB97M-V the lowest dissociative ionisation here is e⁻ + TaCl4(NEtMe) → TaCl4 + NEtMe⁺ (rearranged) + 2 e⁻, at 8.36 eV. It's the lowest in the other methods too.", "Of the thresholds given, the lowest whose ion keeps its own bonds is e⁻ + TaCl4(NEtMe) → TaCl3(NEtMe)⁺ + Cl + 2 e⁻, at 10.15 eV.", "In ωB97M-V the form found of TaCl4(NEtMe)⁺ lies 0.08 eV above TaCl4 and NEtMe⁺ (rearranged), so it's at best metastable, and a loose complex of those would be lower.", "In ωB97M-V the lowest dissociative attachment here is e⁻ + TaCl4(NEtMe) → TaCl3(NEtMe) + Cl⁻, at 0.12 eV. It's the lowest in the other methods too."]}, "structures": [{"species": "TaCl4(NEtMe)", "spin": "singlet", "in_ωB97X-D3(BJ)": {"parts": [{"part": "Ta", "count": 1, "Hirshfeld_charge_e": 0.63}, {"part": "Cl", "count": 2, "distances_Å": {"Ta–Cl": 2.339}, "Hirshfeld_charge_e": -0.19}, {"part": "Cl", "count": 2, "distances_Å": {"Ta–Cl": 2.312}, "Hirshfeld_charge_e": -0.17}, {"part": "NEtMe", "count": 1, "distances_Å": {"Ta–N": 1.897}, "Hirshfeld_charge_e": 0.09}], "angles_degrees": {"Cl–Ta–Cl": [87, 88, 142, 165], "Cl–Ta–N": [98, 109]}, "zero_point_energy_eV": 3.183, "atoms_Å": "Ta 0.000 0.000 0.000; Cl -0.899 -2.130 0.353; Cl 1.814 -0.641 1.283; Cl -2.164 0.807 0.174; Cl 0.746 2.200 0.246; C -0.148 -2.155 -3.278; C -0.521 -0.759 -2.795; N 0.449 -0.213 -1.830; C 1.751 0.170 -2.371; H -0.066 -2.846 -2.425; H 0.806 -2.159 -3.828; H -0.927 -2.534 -3.957; H -0.594 -0.046 -3.635; H -1.509 -0.782 -2.313; H 2.397 0.559 -1.574; H 1.620 0.960 -3.129; H 2.250 -0.698 -2.828"}}, {"species": "TaCl4(NEtMe)⁺", "spin": "doublet", "⟨S²⟩_in_ωB97M-V": 0.76, "starts_relaxed": {"by the learned potential": 26, "by DFT": 3}, "in_ωB97X-D3(BJ)": {"parts": [{"part": "Ta", "count": 1, "Hirshfeld_charge_e": 0.66, "Hirshfeld_spin": -0.01}, {"part": "Cl", "count": 2, "distances_Å": {"Ta–Cl": 2.292}, "Hirshfeld_charge_e": -0.07, "Hirshfeld_spin": 0.06}, {"part": "Cl", "count": 2, "distances_Å": {"Ta–Cl": 2.225}, "Hirshfeld_charge_e": 0.0, "Hirshfeld_spin": 0.0}, {"part": "NEtMe", "count": 1, "distances_Å": {"Ta–N": 2.142}, "Hirshfeld_charge_e": 0.48, "Hirshfeld_spin": 0.9}], "angles_degrees": {"Cl–Ta–Cl": [97, 109, 155], "Cl–Ta–N": [78, 120, 130]}, "zero_point_energy_eV": 3.141, "atoms_Å": "Ta 0.000 0.000 0.000; Cl 1.304 -0.312 -1.859; Cl -0.662 -0.352 2.166; Cl 0.293 2.199 0.166; Cl -1.960 -0.413 -0.961; C 2.949 -0.002 1.421; C 2.551 -1.459 1.251; N 1.267 -1.619 0.603; C 0.807 -2.962 0.339; H 3.054 0.507 0.450; H 3.926 0.059 1.921; H 2.234 0.544 2.057; H 3.292 -2.021 0.653; H 2.485 -1.980 2.225; H 1.503 -3.452 -0.365; H -0.202 -2.958 -0.098; H 0.796 -3.542 1.278"}}, {"species": "TaCl4(NEtMe)⁻", "spin": "doublet", "⟨S²⟩_in_ωB97M-V": 0.75, "starts_relaxed": {"by the learned potential": 26, "by DFT": 3}, "in_ωB97X-D3(BJ)": {"parts": [{"part": "Ta", "count": 1, "Hirshfeld_charge_e": 0.47, "Hirshfeld_spin": 0.79}, {"part": "Cl", "count": 2, "distances_Å": {"Ta–Cl": 2.371}, "Hirshfeld_charge_e": -0.28, "Hirshfeld_spin": 0.01}, {"part": "Cl", "count": 2, "distances_Å": {"Ta–Cl": 2.432}, "Hirshfeld_charge_e": -0.33, "Hirshfeld_spin": 0.06}, {"part": "NEtMe", "count": 1, "distances_Å": {"Ta–N": 1.963}, "Hirshfeld_charge_e": -0.25, "Hirshfeld_spin": 0.07}], "angles_degrees": {"Cl–Ta–Cl": [88, 89, 143, 171], "Cl–Ta–N": [94, 95, 109]}, "zero_point_energy_eV": 3.148, "atoms_Å": "Ta 0.000 0.000 0.000; Cl 1.261 -1.837 0.810; Cl 1.455 1.509 1.233; Cl -1.604 -1.607 -0.880; Cl -1.805 1.440 0.546; C 0.346 -0.906 -3.808; C -0.061 0.334 -3.012; N 0.693 0.502 -1.767; C 2.014 1.066 -2.011; H 0.164 -1.807 -3.204; H 1.412 -0.881 -4.089; H -0.246 -0.983 -4.736; H 0.076 1.245 -3.630; H -1.131 0.270 -2.773; H 2.579 1.141 -1.075; H 1.936 2.080 -2.449; H 2.593 0.438 -2.714"}}], "notes_on_the_results": {"doubts": ["The triplet of TaCl3(NEtMe)⁻ lies too close to its singlet to be sure of its spin.", "In ωB97M-V, TaCl3(NEtMe)⁻ is a mixture of spins (⟨S²⟩ is 0.37, against 0.00 for a pure singlet), and no energy is corrected for that.", "The singlet of TaCl4⁻ lies too close to its triplet to be sure of its spin."]}, "run_times": ["ωB97X-D3(BJ) relaxations of a neutral species, with its vibrations, and its single points in four functionals and with spin–orbit coupling, and its ions at that structure, its Hartree–Fock orbitals and its dipole in small fields, in PySCF (17 atoms): 1,520 s on 16 vCPUs (Intel Xeon).", "search over the ions' shapes, conformers and spins, with the learned potential OrbMol-v2, 4 runs (5 to 17 atoms): 27 to 121 s each on 4 vCPUs (AMD EPYC, Intel Xeon).", "ωB97X-D3(BJ) relaxations of a cation, with its vibrations, and its single points in four functionals and with spin–orbit coupling, in PySCF (17 atoms): 1,517 s on 16 vCPUs (AMD EPYC).", "ωB97X-D3(BJ) relaxations of an anion, with its vibrations, and its single points in four functionals and with spin–orbit coupling, in PySCF (17 atoms): 2,218 s on 16 vCPUs (AMD EPYC).", "ωB97X-D3(BJ) relaxations of a neutral species, with its vibrations, and its single points in four functionals and with spin–orbit coupling, and its ions at that structure, its Hartree–Fock orbitals and its dipole in small fields, in PySCF, 2 runs (5 to 16 atoms): 790 to 2,970 s each on 8 vCPUs (AMD EPYC).", "ωB97X-D3(BJ) relaxations of a cation, with its vibrations, and its single points in four functionals and with spin–orbit coupling, in PySCF, 2 runs (5 to 16 atoms): 286 to 1,513 s each on 8 vCPUs (AMD EPYC).", "ωB97X-D3(BJ) relaxations of an anion, with its vibrations, and its single points in four functionals and with spin–orbit coupling, in PySCF, 2 runs (5 to 16 atoms): 1,325 to 4,491 s each on 8 vCPUs (AMD EPYC).", "ωB97X-D3(BJ) relaxations of a neutral species, with its vibrations, and its single points in four functionals and with spin–orbit coupling, and its ions at that structure, its Hartree–Fock orbitals and its dipole in small fields, in PySCF, 2 runs (1 to 12 atoms): 20 to 809 s each on 4 vCPUs (AMD EPYC).", "ωB97X-D3(BJ) relaxations of a cation, with its vibrations, and its single points in four functionals and with spin–orbit coupling, in PySCF, 2 runs (1 to 12 atoms): 14 to 528 s each on 4 vCPUs (AMD EPYC).", "ωB97X-D3(BJ) relaxations of an anion, with its vibrations, and its single points in four functionals and with spin–orbit coupling, in PySCF, 2 runs (1 to 12 atoms): 13 to 595 s each on 4 vCPUs (AMD EPYC)."]}